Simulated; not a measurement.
{"formula": "Zn3In2S6", "space_group": "P3m1", "property": "relaxed structure and ground state", "method": {"name": "BLYP", "program": "dft", "in_general": "The crystal is relaxed with density functional theory in a plane-wave PAW code, using BLYP, a GGA functional, with spin. DFT starts from a learned potential's guess (PET-MAD or PET-OMat) where that lies near the starting structure, and from the starting structure too where the guess goes far. A few collinear magnetic orders are tried wherever a moment survives, and the relaxation keeps the starting symmetry unless such an order lowers it. All this is at 0 K, for perfectly ordered crystals, without zero-point energy, spin–orbit coupling, a Hubbard U or long-range dispersion forces."}, "structure": {"cell": {"a": 3.987, "c": 19.001}, "sites": [["Zn", "1a", 0, 0, 0], ["Zn", "1a", 0, 0, 0.4278], ["Zn", "1b", "1/3", "2/3", 0.5956], ["In", "1b", "1/3", "2/3", 0.1822], ["In", "1c", "2/3", "1/3", 0.8], ["S", "1a", 0, 0, 0.2366], ["S", "1a", 0, 0, 0.5631], ["S", "1a", 0, 0, 0.8793], ["S", "1b", "1/3", "2/3", 0.0466], ["S", "1b", "1/3", "2/3", 0.393], ["S", "1b", "1/3", "2/3", 0.73]], "relaxed_in": "BLYP", "starting_structure": "a calculated one from the Materials Project", "before_relaxation": {"space_group": "P3m1", "cell": {"a": 3.906, "c": 18.784}, "sites": [["Zn", "1a", 0, 0, 0], ["Zn", "1a", 0, 0, 0.4266], ["Zn", "1b", "1/3", "2/3", 0.5981], ["In", "1b", "1/3", "2/3", 0.1764], ["In", "1c", "2/3", "1/3", 0.8028], ["S", "1a", 0, 0, 0.2313], ["S", "1a", 0, 0, 0.5636], ["S", "1a", 0, 0, 0.8804], ["S", "1b", "1/3", "2/3", 0.0429], ["S", "1b", "1/3", "2/3", 0.3894], ["S", "1b", "1/3", "2/3", 0.7323]]}}, "values": {"volume_Å3_per_atom": 23.78, "density_g_per_cm3": 3.92, "formation_energy_eV_per_atom": -0.67, "band_gap_eV": 0.0, "magnetic_order": "none"}, "notes_on_the_results": {"notes": ["Relaxed Zn₃In₂S₆: space group P3m1, 11 atoms in the primitive cell, 23.78 Å³ per atom, 3.92 g/cm³", "Neighbours: Zn1, Zn2 and Zn3 have 4 S at 2.29 to 2.57 Å [ZnS₄ tetrahedron, angles 105 to 114°]. In1 has 4 S (3 at 2.52 and 1 at 2.58 Å) [InS₄ tetrahedron, angles 104 to 114°]. In2 has 6 S (3 at 2.66 and 3 at 2.75 Å) [InS₆ octahedron, angles 85 to 97°]. S1 has 3 In at 2.52 Å. S2 has 4 Zn (3 at 2.38 and 1 at 2.57 Å). S3 and S6 have 1 Zn at 2.29 to 2.55 Å and 3 In at 2.66 to 2.75 Å. S4 has 3 Zn at 2.47 Å and 1 In at 2.58 Å. S5 has 3 Zn at 2.39 Å. The shortest Zn–Zn distance is 3.93 Å and In–In 3.99 Å.", "The strongest bonds, judged by their lengths, form layers, and the shortest contact between those is Zn–S at 3.63 Å.", "DFT ends in this structure both from the starting structure and from a learned potential's guess.", "Formation energy: −0.670 eV per atom, from hcp Zn (space group P6_3/mmc), tetragonal In (space group I4/mmm) and orthorhombic S₈ (space group Fddd).", "Magnetism: no moments. No lower state came from starting with parallel spins.", "Band gap (BLYP): none, or under 0.05 eV, as the valence and conduction bands touch or nearly do. The density of states at the Fermi level, averaged over about 0.1 eV, is 0.05 per eV per atom."]}, "run_times": {"this_calculation": ["BLYP single point, 5 runs (11 atoms): from 12 s (162 k-points, light settings) to 20 s (162 k-points, spin-polarised, light settings) on 4 vCPUs (Intel Xeon), summing to 80 s.", "BLYP relaxation, 3 runs (11 atoms): from 18 s (98 k-points, 5 steps) to 57 s (200 k-points, 10 steps) on 4 vCPUs (Intel Xeon), summing to 1.7 min.", "BLYP relaxation (11 atoms, 441 k-points, 2 steps): 10 s on 16 vCPUs (Intel Xeon).", "BLYP single point with band energies, 2 runs (11 atoms, 200 k-points): 25 s (bands at 115 k-points) and 59 s (bands at 339 k-points) on 16 vCPUs (Intel Xeon).", "BLYP single point with band energies, 2 runs (11 atoms, 200 k-points): 16 s (bands at 25 k-points) and 18 s (bands at 19 k-points) on 4 vCPUs (Intel Xeon).", "Together these used 40 vCPU-minutes."]}}